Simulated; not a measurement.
{"material": "amorphous Hf₀.₉Si₀.₁O₂ on Si₃Ge", "family": "amorphous insulators on silicon, germanium and other cubic channels", "design": {"channel": "Si3Ge", "host": "Hf", "guest": "Si", "share": 0.1, "nitrogen": 0}, "what": "one cell of amorphous Hf₀.₉Si₀.₁O₂", "formula": "Hf30O66Si3", "method": "Quenched from the melt with the learned potential PET-MAD, which also gave the vibrations, and relaxed with its cell in r²SCAN (our DFT code). The gap with vibrations is from one snapshot, so its difference from the gap at rest is noisy. A gap is at Γ. It passes over one filled level for every 20 anions, and up to as many empty ones that are spread over fewer than ten atoms. The optical permittivity is from r²SCAN in VASP.", "check_against_measurements": {"summary": "This method failed its check, against internal photoemission from one group on 12 channels and photoemission from seven groups on silicon. Between channels, a change in the insulator's conduction edge over the channel's valence edge was 0.68 eV off (root mean square), where 0.5 was allowed and predicting no change gives 0.70. A change of insulator was 0.69 eV off for electrons, against 0.64, and 0.87 for holes, against 0.92. Without silica, both were about twice as far off as predicting no change. Against internal photoemission, the conduction edges of insulators other than silica lay 0.5 eV too low on silicon, on average, and 0.5 eV too high on germanium. Barriers for holes were 0.7 eV too high on average, and Al₂O₃'s and HfO₂'s on silicon 0.9 to 2.3 eV too high. Nine of the alloy channels weren't compared, SiGe among them. The channel's gap, which the barrier for electrons subtracts, is unchecked, as are the density, the permittivity and the bonds.", "properties": {}}, "caveats": ["By our own rule, a cell is partly crystallised if its cations' strongest Bragg peak is over half a perfect crystal's. Glassy ones have 0.15 to 0.4 of it, and some lie between.", "The hybrid's gaps of these glasses can miss those of real films by about 2 eV either way. Silica's is 9.9 eV against a measured 8.9 (Afanas'ev and Stesmans, 2000)."], "quench_ps": 14.4, "partly_crystallised": false, "density_g_cm3": 8.299, "optical_permittivity_zz": 3.872, "gap_ev": {"r2scan": 4.835, "hse06": 5.927, "dielectric_dependent_pbe0": 6.763, "dielectric_dependent_pbe0_with_vibrations": 6.502}, "cations": {"Hf": {"anions_around": 6.333, "median_bond_angstrom": 2.093}, "Si": {"anions_around": 4.0, "median_bond_angstrom": 1.634}}, "largest_force_left_ev_angstrom": 0.038, "structure_from_learned_potential": {"lattice_angstrom": [[10.915, 0.0, 0.0], [0.0, 10.915, 0.0], [0.0, 0.0, 10.915]], "sites_fractional": [["O", 0.4997, 0.9457, 0.5412], ["Hf", 0.0821, 0.3927, 0.5691], ["Hf", 0.0331, 0.0891, 0.3128], ["Hf", 0.8272, 0.2464, 0.6184], ["O", 0.5902, 0.0778, 0.3063], ["O", 0.9793, 0.5313, 0.3031], ["O", 0.3958, 0.8636, 0.3121], ["Hf", 0.8648, 0.8499, 0.1755], ["Hf", 0.1646, 0.3381, 0.0149], ["Si", 0.6403, 0.4106, 0.7963], ["O", 0.6606, 0.1862, 0.0397], ["O", 0.9119, 0.2169, 0.2426], ["Hf", 0.4085, 0.0414, 0.2605], ["Hf", 0.7405, 0.1268, 0.2068], ["O", 0.1479, 0.0551, 0.7047], ["O", 0.83, 0.8841, 0.873], ["O", 0.9757, 0.7331, 0.1026], ["O", 0.9079, 0.3642, 0.4833], ["Hf", 0.6466, 0.6775, 0.6464], ["O", 0.0779, 0.8307, 0.6951], ["Hf", 0.9925, 0.6478, 0.6977], ["Hf", 0.3493, 0.3225, 0.7723], ["O", 0.0876, 0.9678, 0.9014], ["O", 0.3003, 0.8864, 0.7941], ["O", 0.8405, 0.0008, 0.3066], ["O", 0.9448, 0.7752, 0.533], ["O", 0.3855, 0.1607, 0.4239], ["O", 0.9004, 0.6455, 0.873], ["O", 0.1428, 0.7475, 0.3395], ["Hf", 0.85, 0.3951, 0.2761], ["O", 0.0281, 0.9759, 0.4537], ["O", 0.0108, 0.2417, 0.6611], ["Hf", 0.1838, 0.9904, 0.0754], ["O", 0.7183, 0.835, 0.5903], ["O", 0.5361, 0.3105, 0.8389], ["O", 0.1482, 0.1566, 0.0138], ["O", 0.5894, 0.0032, 0.8291], ["Hf", 0.1061, 0.6672, 0.0055], ["O", 0.0583, 0.4893, 0.9925], ["O", 0.8193, 0.6027, 0.6176], ["O", 0.647, 0.2741, 0.5648], ["O", 0.5406, 0.4736, 0.1323], ["Hf", 0.8781, 0.6224, 0.4373], ["O", 0.2652, 0.944, 0.514], ["O", 0.1549, 0.6683, 0.827], ["O", 0.23, 0.6048, 0.1318], ["Hf", 0.0396, 0.1601, 0.8312], ["O", 0.745, 0.7336, 0.0492], ["O", 0.461, 0.3939, 0.3752], ["Hf", 0.8343, 0.9194, 0.4819], ["O", 0.1853, 0.3684, 0.1968], ["O", 0.3627, 0.6303, 0.3186], ["Hf", 0.5155, 0.312, 0.0501], ["O", 0.7798, 0.3592, 0.7746], ["O", 0.4238, 0.6825, 0.96], ["O", 0.1386, 0.2115, 0.4251], ["O", 0.2121, 0.4429, 0.4236], ["O", 0.5413, 0.6986, 0.1799], ["O", 0.5536, 0.6642, 0.4743], ["Hf", 0.7401, 0.0447, 0.9087], ["O", 0.8551, 0.1263, 0.7966], ["O", 0.375, 0.9627, 0.1007], ["O", 0.6677, 0.7019, 0.8395], ["O", 0.8223, 0.7709, 0.3361], ["O", 0.4798, 0.7652, 0.6912], ["Hf", 0.3602, 0.7498, 0.1576], ["Hf", 0.2852, 0.302, 0.3306], ["Hf", 0.333, 0.6762, 0.7734], ["Si", 0.1565, 0.9238, 0.7773], ["O", 0.2759, 0.715, 0.5834], ["Hf", 0.884, 0.4407, 0.9313], ["O", 0.814, 0.0882, 0.5399], ["O", 0.2166, 0.8113, 0.0466], ["Hf", 0.539, 0.557, 0.3164], ["O", 0.0262, 0.9641, 0.1712], ["Hf", 0.2474, 0.1247, 0.5615], ["O", 0.7699, 0.9854, 0.0847], ["Hf", 0.5877, 0.6255, 0.0149], ["O", 0.2544, 0.309, 0.6087], ["O", 0.3466, 0.5014, 0.7553], ["Hf", 0.563, 0.2431, 0.4155], ["O", 0.6716, 0.4751, 0.9312], ["O", 0.4245, 0.2286, 0.189], ["O", 0.0206, 0.4731, 0.7278], ["O", 0.688, 0.2921, 0.2878], ["O", 0.7312, 0.5279, 0.3523], ["O", 0.0537, 0.5845, 0.5268], ["Hf", 0.4161, 0.793, 0.4861], ["O", 0.2183, 0.0815, 0.2476], ["O", 0.8338, 0.4358, 0.1036], ["O", 0.3498, 0.3445, 0.974], ["Hf", 0.4606, 0.9645, 0.7145], ["Hf", 0.1282, 0.8192, 0.5037], ["Hf", 0.1656, 0.572, 0.3038], ["O", 0.1799, 0.2896, 0.8301], ["O", 0.5929, 0.5043, 0.6964], ["O", 0.3836, 0.1329, 0.6968], ["O", 0.9684, 0.2837, 0.9495], ["Si", 0.7929, 0.748, 0.9065]]}, "structure_after_r2scan": {"lattice_angstrom": [[10.849, -0.113, -0.052], [-0.113, 11.191, -0.019], [-0.052, -0.019, 10.705]], "sites_fractional": [["O", 0.5061, 0.9334, 0.5201], ["Hf", 0.077, 0.3919, 0.5752], ["Hf", 0.0273, 0.0885, 0.3116], ["Hf", 0.8271, 0.2374, 0.62], ["O", 0.5865, 0.0828, 0.3089], ["O", 0.9779, 0.5297, 0.3003], ["O", 0.3923, 0.8602, 0.2972], ["Hf", 0.8625, 0.8533, 0.1723], ["Hf", 0.161, 0.3392, 0.0168], ["Si", 0.6442, 0.4143, 0.7935], ["O", 0.6539, 0.1791, 0.0366], ["O", 0.9071, 0.2145, 0.2405], ["Hf", 0.4018, 0.0403, 0.2688], ["Hf", 0.7362, 0.1236, 0.2061], ["O", 0.1425, 0.0543, 0.7078], ["O", 0.8283, 0.887, 0.8776], ["O", 0.9771, 0.7387, 0.1042], ["O", 0.9094, 0.3537, 0.4836], ["Hf", 0.6474, 0.6779, 0.6454], ["O", 0.0785, 0.8319, 0.6969], ["Hf", 0.9945, 0.6499, 0.6943], ["Hf", 0.3514, 0.3243, 0.7732], ["O", 0.0918, 0.9671, 0.9061], ["O", 0.3023, 0.8878, 0.7914], ["O", 0.8366, 0.0005, 0.3094], ["O", 0.9522, 0.7724, 0.5284], ["O", 0.3815, 0.1655, 0.4285], ["O", 0.9033, 0.6554, 0.8711], ["O", 0.1456, 0.745, 0.3449], ["Hf", 0.8506, 0.3896, 0.2725], ["O", 0.0327, 0.9792, 0.4573], ["O", 0.0123, 0.2413, 0.6673], ["Hf", 0.187, 0.9942, 0.0779], ["O", 0.7268, 0.8316, 0.5973], ["O", 0.5381, 0.3191, 0.8416], ["O", 0.1336, 0.1593, 0.0281], ["O", 0.5848, 0.9984, 0.8118], ["Hf", 0.1061, 0.6717, 0.0086], ["O", 0.0653, 0.4948, 0.9912], ["O", 0.8188, 0.6056, 0.6126], ["O", 0.6501, 0.2644, 0.5586], ["O", 0.5449, 0.4699, 0.1276], ["Hf", 0.8777, 0.6246, 0.4301], ["O", 0.2749, 0.9502, 0.5276], ["O", 0.1573, 0.6712, 0.8267], ["O", 0.2253, 0.6049, 0.1379], ["Hf", 0.0383, 0.1562, 0.839], ["O", 0.7459, 0.7336, 0.0507], ["O", 0.4617, 0.3991, 0.3826], ["Hf", 0.8387, 0.9156, 0.4853], ["O", 0.1887, 0.3734, 0.2015], ["O", 0.3663, 0.63, 0.3257], ["Hf", 0.5134, 0.3056, 0.059], ["O", 0.7796, 0.3572, 0.7691], ["O", 0.4241, 0.677, 0.9591], ["O", 0.1339, 0.2141, 0.4218], ["O", 0.2108, 0.4461, 0.434], ["O", 0.5453, 0.6888, 0.1815], ["O", 0.5621, 0.6649, 0.4683], ["Hf", 0.7292, 0.0405, 0.9066], ["O", 0.8513, 0.1267, 0.8047], ["O", 0.3743, 0.0089, 0.0924], ["O", 0.6666, 0.7048, 0.8385], ["O", 0.8217, 0.772, 0.3339], ["O", 0.4781, 0.7635, 0.6813], ["Hf", 0.3616, 0.7339, 0.1583], ["Hf", 0.2847, 0.3092, 0.3409], ["Hf", 0.3337, 0.6737, 0.7695], ["Si", 0.1591, 0.9258, 0.7791], ["O", 0.2725, 0.7153, 0.5784], ["Hf", 0.8917, 0.4446, 0.92], ["O", 0.8207, 0.0795, 0.5471], ["O", 0.2251, 0.8149, 0.0571], ["Hf", 0.545, 0.5512, 0.3157], ["O", 0.0199, 0.9656, 0.1692], ["Hf", 0.2381, 0.1284, 0.5636], ["O", 0.757, 0.9823, 0.0862], ["Hf", 0.591, 0.6218, 0.0121], ["O", 0.2536, 0.3078, 0.6083], ["O", 0.3417, 0.5012, 0.7573], ["Hf", 0.5589, 0.2458, 0.4077], ["O", 0.6867, 0.4861, 0.9233], ["O", 0.4233, 0.2362, 0.2051], ["O", 0.0126, 0.4762, 0.735], ["O", 0.6834, 0.2929, 0.275], ["O", 0.7324, 0.5228, 0.3503], ["O", 0.0483, 0.5769, 0.5258], ["Hf", 0.4191, 0.7801, 0.4742], ["O", 0.2125, 0.0658, 0.2601], ["O", 0.8425, 0.4312, 0.099], ["O", 0.3502, 0.3405, 0.9791], ["Hf", 0.453, 0.9654, 0.6924], ["Hf", 0.1334, 0.8296, 0.5046], ["Hf", 0.1625, 0.5715, 0.315], ["O", 0.1848, 0.2795, 0.8337], ["O", 0.5938, 0.5046, 0.6915], ["O", 0.3835, 0.1339, 0.6925], ["O", 0.9735, 0.2923, 0.9431], ["Si", 0.7941, 0.7517, 0.9061]]}, "run_times": ["r²SCAN and HSE06 on the channel's crystal in our DFT code (8 atoms): 120 s on 16 vCPUs (Intel Xeon).", "melt, quench and vibrations of the glass with PET-MAD, 6 runs (99 atoms): 1,576 to 2,757 s each on 4 vCPUs (AMD EPYC).", "r²SCAN relaxation of the glass in our DFT code, 6 runs (99 atoms): 158 to 299 s each on 16 vCPUs (AMD EPYC, Intel Xeon).", "levels of the glass in our DFT code, once with HSE06 and twice with dielectric-dependent PBE0, 6 runs (99 atoms): 419 to 753 s each on 16 vCPUs (AMD EPYC, Intel Xeon).", "melt and quench of the insulator on the channel with PET-MAD, 10 runs (218 atoms): 478 to 1,137 s each on 16 vCPUs (AMD EPYC, Intel Xeon).", "r²SCAN relaxation of the stack in our DFT code, 10 runs (218 atoms): 146 to 485 s each on 16 vCPUs (AMD EPYC, Intel Xeon)."]}